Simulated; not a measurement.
{"formula": "Na3Nd2PaTe6", "space_group": "C2/m", "property": "core-level shift in X-ray photoemission", "of": {"line": "Te 3d", "reference": "NiTe₂, in space group 164"}, "method": {"name": "r²SCAN without spin–orbit coupling, with a core electron lifted to the Fermi level on one atom in a supercell of 48 atoms, and the valence electrons relaxed (ΔSCF). Our own script subtracts the reference crystal's result", "program": "VASP 6.6.1", "known_error": "Our only tests on magnets were ten lines of Fe, Co, Ni, NiO, Co₃Sn₂S₂, CuBi₂O₄ and VN (to which r²SCAN gives moments), of which divalent Cu's lay 1.5 eV below the measured one, and the others from 0.7 below to 0.4 above, while in ionic oxides without moments most lines were about 1 eV too high."}, "notes": ["The spins were started in the crystal's ferromagnetic order. The reference, NiTe₂, is calculated with no moments allowed, so any shift includes what the moments themselves do.", "The f states of Pa are treated as ordinary bands, without spin–orbit coupling or a correction for their correlation. If they lie at the Fermi level, both the hole's screening and the energy, which is counted from there, are less sure than usual.", "The sites of Te are numbered as the structure lists them, and a value without a site is the mean over its atoms.", "A positive shift is a higher binding energy than the reference's. The initial-state part is from the level's depth in the ground state, and the screening part is positive where the hole is screened less well than in the reference. Satellites, vibrations and surfaces are left out.", "The level's depth is from the crystal's own cell, and the screening part from two runs of the supercell with the same settings, with the hole and without. There the hole's atom is a species of its own, and the others may have softer PAW files.", "The reference was calculated at its measured structure.", "The remaining notes are on the crystal's structure and ground state.", "Few compounds of Pa have been made, so a missing competing phase is likelier than usual.", "Nd is calculated as trivalent, with its 4f electrons held in the core, so their moment and levels are left out. Its PAW file is pslibrary's, regenerated with an added f projector that was set by agreement with VASP.", "A partly filled 5f shell has several states in r²SCAN, and a calculation can end in one that is up to 0.1 eV per atom above the lowest, with another gap and another ranking of the magnetic orders. In our tests, r²SCAN's volumes for metals with moments on uranium, plutonium or americium ran from 6% too small to 15% too large.", "The ground state's moments on protactinium are the spins alone, without the orbital moments that spin–orbit coupling brings. The real moments on protactinium, and their order, may be quite different, and in many such metals they vanish.", "DFT can miss strong correlation in the 5f bands of protactinium, so the real states at the Fermi level may be quite different.", "The ground state's values with spin–orbit coupling are our DFT code's without it, plus the changes that VASP finds in r²SCAN, since our DFT code can't add it with our PAW files that hold 4f electrons in the core.", "r²SCAN+rVV10 can give a metal moments that are too large, or that the real one lacks, and can choose the wrong order."], "caution": "The crystal's structure or ground state is in some doubt; see the notes after the results.", "values": {"binding_energy_from_the_fermi_level_eV": 572.77, "binding_energy_shift_eV": 0.15, "initial_state_part_eV": -0.56, "screening_part_eV": 0.72, "binding_energy_from_the_fermi_level_by_site_eV": {"Te1": 572.67, "Te2": 572.83}, "binding_energy_shift_by_site_eV": {"Te1": 0.05, "Te2": 0.21}, "initial_state_part_by_site_eV": {"Te1": -0.58, "Te2": -0.56}, "screening_part_by_site_eV": {"Te1": 0.63, "Te2": 0.76}, "counted_from": "the Fermi level", "reference_counted_from": "the Fermi level"}, "structure": {"cell": {"a": 7.755, "b": 13.44, "c": 7.894, "beta": 109.13}, "sites": [["Na", "2a", 0, 0, 0], ["Na", "4g", 0, 0.3315, 0], ["Nd", "4h", 0, 0.1661, 0.5], ["Pa", "2d", 0, 0.5, 0.5], ["Te", "4i", 0.2531, 0, 0.7442], ["Te", "8j", 0.2456, 0.3355, 0.7443]], "relaxed_in": "r²SCAN+rVV10", "starting_structure": "a calculated one from the Alexandria database"}, "ground_state": {"method": "r²SCAN+rVV10", "program": "our DFT code", "energy_above_hull_meV_per_atom": 15, "magnetic_order_without_4f_moments": "ferromagnetic", "kind_of_order_is_decided_in_this_method": false}, "notes_on_the_results": {"notes": ["The remaining notes are on the crystal's structure and ground state.", "The magnetic order is undecided, since the lowest states are too close to rank with confidence.", "Spin–orbit coupling takes the ground state's density of states at the Fermi level from 0.51 to 0.62 per eV per atom.", "Spin–orbit coupling takes the ground state's largest spin moment from 1.41 to 0.97 μB, as VASP has it in r²SCAN."]}, "run_times": {"this_property": ["VASP, r²SCAN ground state with its core levels, 2 runs: 87 s (3 atoms, 3,757 k-points) and 2.7 h (24 atoms, 147 k-points, spin-polarised) on 16 vCPUs (AMD EPYC).", "VASP, r²SCAN ΔSCF core-level binding energy from a ground state and a core-hole run, 3 runs: from 10 min (54 atoms, 25 k-points) to 2.8 h (48 atoms, 18 k-points, spin-polarised) on 16 vCPUs, summing to 3.9 h.", "Together these used 106 vCPU-hours.", "Its runs, timed or not, include those on its reference."]}}